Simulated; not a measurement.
{"formula": "MoTe2", "space_group": "P6_3/mmc", "property": "point defect", "of": {"defect": "Nb on Mo's site"}, "method": {"name": "r²SCAN+rVV10 supercell at one k-point, searched from several starting structures in PBEsol, corrected for its size, and set against HSE06's band edges, with the energies of the states that are stable or nearly so from a larger supercell of 114 atoms", "program": "VASP 6.6.1, with our DFT code for the band edges and the permittivity, and pydefect 0.10.1 for the correction", "known_error": "Twenty-four acceptors' levels were 0.26 eV from measured ones on average, and mostly too deep; formation energies were 0.5 eV off for Schottky and Frenkel pairs, nearly all in halides, and a like calculation of neutral oxygen vacancies was 0.8 eV off; those tests had no larger supercell, with which 21 acceptors' error fell from 0.22 to 0.16 eV."}, "notes": ["Charges from +1 to −1 were calculated, in a supercell of 54 atoms whose images lie 10.6 Å apart. There, at one mean-value k-point, away from Γ, VASP relaxed nine defect structures with PBEsol, and then, with r²SCAN+rVV10, the best at each charge that the defect held. A relaxation stops, often at its first step in the second functional, once it is predicted to gain under 4 meV more in the first or 8 meV in the second, and that gain is counted. One that runs out of steps may have up to 50 meV left. The size correction (after Kumagai and Oba) uses a static permittivity of 9 to 20 by axis.", "Where Nb has a partly filled d or f shell, its levels are less sure, since r²SCAN misplaces such a shell.", "Only the nearest neighbours are listed, so longer bonds may be left out.", "The remaining notes are on the crystal's structure and ground state.", "Without spin–orbit coupling, a narrow gap in r²SCAN+rVV10 of a compound of Sb, Te, Hg or Tl can be too wide as well as too narrow."], "structure": {"cell": {"a": 3.542, "c": 14.18}, "sites": [["Mo", "2c", "1/3", "2/3", 0.25], ["Te", "4f", "1/3", "2/3", 0.6234]], "relaxed_in": "r²SCAN+rVV10", "starting_structure": "a measured one from the Crystallography Open Database"}, "values": {"host_band_gap_eV": 1.19, "stable_charges": [0, -1], "transition_levels": [{"charges": "0/-1", "above_valence_band_eV": 0.08, "below_conduction_band_eV": 1.11, "kind": "shallow acceptor"}], "formation_energy_with_fermi_level_at_valence_band_top_eV": {"0": 0.37, "-1": 0.45}, "formation_energy_with_fermi_level_in_mid_gap_eV": -0.15, "growth_for_these_energies": {"favours_the_defect": "most", "chemical_potentials_from_elements_at_0_K_eV": {"Nb": -0.92, "Mo": -0.2}, "in_equilibrium_with": ["solid NbTe₂ from the Materials Project"]}}, "ground_state": {"method": "r²SCAN+rVV10", "program": "our DFT code", "energy_above_hull_meV_per_atom": 0, "magnetic_order": "none"}, "notes_on_the_results": {"notes": ["Aligned by the mean electrostatic potential, HSE06's valence-band top lies 0.22 eV below r²SCAN+rVV10's, and its conduction-band bottom 0.11 eV above r²SCAN+rVV10's, whose gap is 0.86 eV with the supercell's settings. These values leave out spin–orbit coupling, which narrows the ground state's gap by 0.02 eV. Unless it is said below, a deep level stays put while those edges move, so its depth changes by that edge's shift.", "With r²SCAN+rVV10, VASP also relaxed the states that are stable or nearly so in a larger supercell, of 114 atoms whose images lie 15.4 Å apart, and corrected them likewise. That changed their energies by −0.03 eV at 0 and −0.06 eV at −1. The results include those changes, while the structures and any other state's energy are the first cell's. Counting from the valence-band top, the first cell alone gave (0/−1) at 0.09 eV.", "The level (0/−1) is shallow: no deeper state of its hole was found by a search that began in PBEsol, and a hydrogen-like model with a calculated band mass of 1.3 free-electron masses binds it by roughly 0.076 eV.", "At a charge of −1, it has 6 Te at 2.77 Å, where Mo had 6 Te at 2.72 Å.", "With the Fermi level less than 0.74 eV below the conduction-band bottom its energy is below zero, so it would form until it had pushed the Fermi level back."]}, "run_times": {"this_property": ["Our DFT code, r²SCAN single point, 2 runs (6 atoms): 9 s (363 k-points) and 11 s (98 k-points) on 4 vCPUs.", "Our DFT code, r²SCAN single point with band energies, 3 runs (6 atoms): from 5 s (243 k-points, bands at 14 k-points) to 10 s (243 k-points, bands at 91 k-points) on 4 vCPUs, summing to 21 s.", "Our DFT code, HSE06 single point with band energies (6 atoms, 128 k-points, bands at 3 k-points): 39 s on 16 vCPUs (AMD EPYC).", "Our DFT code, HSE06 single point (6 atoms, 128 k-points): 21 s on 16 vCPUs (AMD EPYC).", "Our DFT code, r²SCAN DFPT Γ-point phonons, permittivity and Born charges with their ground state (6 atoms, 243 k-points, 243-point k-mesh for the density and further k-points of its own for the field's response): 24 s on 16 vCPUs (AMD EPYC).", "pydefect, finite-size charge corrections, 9 runs: 2 to 4 s each on 4 vCPUs, summing to 20 s.", "Its runs, timed or not, include those on the perfect crystal, and any on an element, but not those behind its hull of competing phases."]}}